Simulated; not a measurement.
{"material": "amorphous SiO₂/largely crystalline HfO₂ with an oxide layer of 75% Mg and 25% Ca", "family": "dipole layers between amorphous silica and largely crystalline hafnia", "design": {"dopant": "Mg", "codopant": "Ca", "share": 25}, "added_cations_1e14_per_cm2": {"Ca": 1.81, "Mg": 5.44}, "method": "Learned potentials made this structure. NEP89 quenched the two films, and PET-MAD relaxed them, and then, with every mass set to 25 u, melted the middle of the stack at 5000 K, held it at 3200 K for 4.5 ps, cooled it to 1400 K in 9 ps and then to 100 K, and relaxed it. r²SCAN at 500 eV (PAW, Γ point, dipole correction) then relaxed it for up to 12 steps, towards 0.12 eV/Å. Atoms tagged 0 stayed where the potentials put them, and those tagged 2 moved as one body. The undoped stacks' and crystalline oxides' values were calculated beforehand in the DFT code, with the same PAW files. A threshold shift is the vacuum step of a blank, which is the same stack with a layer of HfO₂, less this stack's.", "check_against_measurements": "This method missed its check: for six elements, differences between mean shifts were 0.32 V off, where 0.25 was allowed and predicting no change gives 0.44. That supports a large change's direction, and not its size. The other quantities are unchecked. No measured shift was compared for Ca.", "limits": "There is no silicon channel, gate metal or fixed charge, and the layer was put at the interface by hand. The potentials have no explicit long-range electrostatics. PET-MAD's energies favour large dipoles more than r²SCAN's do, so it probably exaggerates differences between layers. The slab's free faces can set its gap. The melt's height is fixed by an assumed volume for each oxide, which the added thickness mostly repeats.", "note": "This is one small glass. Its step scatters from glass to glass by 0.6 to 1.2 V, depending on the layer, so only the mean of many is a prediction. A state's shares are as the DFT code divides it among the atoms, and another division would give other shares.", "zero_of_the_shifts": "The blank only adds HfO₂ to HfO₂, which should shift nothing, yet its vacuum step lies 0.26 ± 0.05 V from that of the stack with no layer, for an unknown cause. So the zero of these shifts is unsure by about that much, and those from the blank were mostly more negative than the measured ones.", "threshold_shift_of_all_cells_V": {"mean": -0.391, "standard_error": 0.074, "cells": 128, "mean_from_the_stack_with_no_layer": -0.126}, "r2SCAN": {"vacuum_step_hafnia_less_silica_eV": -1.78, "slab_gap_eV": 4.205, "highest_filled_state_shares": {"O": 0.94, "Si": 0.04, "Hf": 0.0, "Mg": 0.02, "Ca": 0.0}, "lowest_empty_state_shares": {"O": 0.39, "Si": 0.0, "Hf": 0.61, "Mg": 0.0, "Ca": 0.0}, "threshold_shift_V": -0.045, "largest_force_left_eV_per_angstrom": 0.081, "dopants": {"Ca": {"effective_coordination_number": 5.63, "oxygen_bond_angstrom": 2.422, "share_of_its_oxygens_on_Si": 0.58, "share_of_its_oxygens_on_Hf": 0.58}, "Mg": {"effective_coordination_number": 4.06, "oxygen_bond_angstrom": 2.007, "share_of_its_oxygens_on_Si": 0.53, "share_of_its_oxygens_on_Hf": 0.53}}, "Si_O_Si_bridges": 42, "oxygens_on_one_Si": 12, "O_O_bonds": 0}, "structure_from_the_learned_potentials": {"cell_angstrom": [10.5, 10.5, 28.0], "elements": "O Si O O O O O O Si Si O O O Si O O O Si O O Si O O O Si Si O Si Si Si Si O O O O O O Si Si O Si O Si O O O O O Si Si O O O Si O O O Si O O Si O Si O O Si Si O O O O O Hf O O O Hf O O O O O O O O O Hf O Hf O O O O O O O Hf O O O O O Hf O Hf O O O Hf O Hf Hf Hf O O O Hf O Hf Hf O O O Hf Hf O Hf O Hf O O Hf O O O Hf O Hf Hf Hf O Hf O O O O O O Mg O Ca Mg Mg O Ca O Mg Mg O Mg", "tags": "1100001100011111010100011011000110001000100101011100010010010101011010002121112222112222121221221112211112122222121211112112212221221111121221111111111111111111", "positions_angstrom": [[0.854, 3.013, 12.825], [0.682, 1.214, 9.321], [7.84, 9.416, 5.615], [8.157, 5.403, 7.404], [1.144, 0.239, 5.862], [3.814, 4.537, 5.602], [7.348, 8.878, 10.252], [6.989, 0.879, 9.56], [5.002, 1.686, 6.137], [2.759, 5.348, 6.565], [5.724, 2.92, 5.391], [5.679, 1.782, 12.386], [4.867, 9.876, 10.036], [4.116, 8.305, 12.728], [8.603, 6.857, 11.686], [4.892, 6.917, 12.206], [7.448, 3.324, 8.913], [8.426, 5.304, 11.287], [1.737, 1.59, 7.984], [3.488, 7.871, 14.156], [8.158, 5.497, 5.777], [0.932, 2.723, 5.664], [3.029, 6.828, 5.983], [8.98, 5.153, 9.778], [1.999, 7.683, 14.798], [9.995, 9.21, 8.667], [9.932, 8.548, 10.156], [10.103, 2.717, 11.847], [6.322, 9.556, 6.181], [4.019, 7.942, 6.599], [8.679, 4.283, 8.455], [5.245, 5.687, 9.949], [0.793, 7.797, 13.699], [1.177, 5.092, 6.464], [6.14, 9.698, 7.799], [0.122, 8.522, 5.619], [2.883, 8.889, 11.859], [4.744, 5.787, 8.461], [5.435, 4.437, 5.846], [9.903, 0.354, 8.717], [5.327, 5.517, 11.546], [5.652, 0.36, 5.521], [0.051, 3.935, 6.242], [4.49, 4.207, 12.076], [9.838, 3.474, 7.636], [5.148, 2.785, 10.02], [8.956, 8.503, 7.655], [1.381, 0.217, 10.376], [5.421, 0.496, 13.505], [6.279, 2.213, 9.007], [4.578, 7.365, 8.036], [5.369, 8.294, 5.767], [9.338, 4.465, 5.288], [8.622, 8.412, 11.14], [8.583, 6.984, 5.377], [2.973, 9.179, 6.508], [0.053, 2.455, 10.263], [1.333, 9.26, 6.465], [5.412, 1.902, 7.682], [3.226, 1.825, 11.66], [9.041, 8.372, 6.033], [2.006, 6.21, 15.523], [1.845, 1.586, 6.364], [9.053, 9.13, 12.523], [5.596, 4.886, 7.408], [4.596, 2.651, 11.518], [6.302, 9.894, 9.422], [3.397, 1.702, 5.954], [9.246, 4.173, 12.105], [3.217, 5.222, 8.148], [0.969, 8.95, 8.022], [6.674, 5.241, 5.147], [6.523, 7.753, 22.426], [1.322, 9.524, 18.715], [10.479, 6.014, 22.8], [3.917, 7.712, 17.249], [8.278, 9.343, 17.297], [1.634, 4.256, 17.218], [2.421, 9.51, 22.847], [5.226, 9.502, 22.796], [2.739, 4.255, 21.023], [0.02, 4.266, 20.837], [4.131, 9.467, 19.227], [6.444, 2.22, 18.142], [2.422, 6.005, 22.841], [7.995, 0.756, 21.036], [6.521, 0.754, 22.423], [7.667, 9.507, 22.853], [0.341, 4.268, 18.777], [0.026, 0.757, 20.84], [7.089, 4.604, 17.639], [10.471, 2.518, 22.791], [2.745, 0.755, 21.032], [4.141, 4.144, 17.1], [5.276, 7.747, 20.838], [7.998, 7.76, 21.042], [2.234, 1.669, 13.55], [8.895, 6.126, 15.189], [8.944, 0.77, 17.403], [5.269, 4.252, 20.83], [2.415, 2.51, 22.842], [8.534, 2.831, 15.359], [5.156, 0.749, 18.685], [6.437, 9.785, 18.095], [2.556, 2.379, 17.142], [0.028, 7.771, 20.847], [0.952, 0.202, 13.66], [7.992, 4.261, 21.03], [3.86, 6.004, 21.313], [7.662, 2.507, 22.842], [9.11, 6.01, 21.326], [1.272, 4.259, 22.42], [2.976, 5.834, 17.274], [5.275, 0.749, 20.835], [1.585, 6.235, 18.717], [5.224, 5.998, 22.792], [5.336, 7.896, 18.601], [5.265, 9.471, 12.898], [0.313, 7.819, 18.837], [8.484, 6.05, 17.109], [5.22, 2.505, 22.789], [9.27, 9.441, 19.169], [1.746, 8.812, 15.933], [1.277, 7.76, 22.43], [1.272, 0.759, 22.425], [4.515, 5.953, 19.049], [3.861, 9.506, 21.318], [7.667, 6.003, 22.851], [9.105, 2.51, 21.317], [7.055, 7.462, 17.549], [10.477, 9.518, 22.811], [3.856, 2.506, 21.312], [4.104, 2.527, 19.215], [2.122, 2.731, 15.196], [1.378, 2.421, 18.893], [8.236, 2.739, 17.266], [9.362, 2.626, 19.149], [6.517, 4.254, 22.418], [0.122, 0.778, 18.671], [9.114, 9.51, 21.331], [2.746, 7.758, 21.035], [5.404, 4.054, 18.629], [1.084, 0.937, 16.874], [9.448, 6.003, 19.167], [9.05, 9.493, 15.324], [3.818, 0.753, 17.233], [6.814, 0.66, 14.263], [9.052, 1.664, 12.46], [3.23, 10.415, 10.663], [4.015, 0.889, 14.171], [0.264, 4.279, 15.084], [2.847, 9.498, 17.403], [0.925, 9.272, 12.222], [6.882, 5.0, 11.791], [7.448, 2.931, 13.481], [9.64, 4.302, 17.172], [0.461, 10.179, 15.494], [9.382, 7.773, 14.213], [9.67, 7.787, 17.216], [8.612, 0.16, 13.694]]}, "structure_after_r2SCAN": {"cell_angstrom": [10.5, 10.5, 28.0], "elements": "O Si O O O O O O Si Si O O O Si O O O Si O O Si O O O Si Si O Si Si Si Si O O O O O O Si Si O Si O Si O O O O O Si Si O O O Si O O O Si O O Si O Si O O Si Si O O O O O Hf O O O Hf O O O O O O O O O Hf O Hf O O O O O O O Hf O O O O O Hf O Hf O O O Hf O Hf Hf Hf O O O Hf O Hf Hf O O O Hf Hf O Hf O Hf O O Hf O O O Hf O Hf Hf Hf O Hf O O O O O O Mg O Ca Mg Mg O Ca O Mg Mg O Mg", "tags": "1100001100011111010100011011000110001000100101011100010010010101011010002121112222112222121221221112211112122222121211112112212221221111121221111111111111111111", "positions_angstrom": [[0.968, 3.041, 12.735], [0.692, 1.217, 9.302], [7.84, 9.416, 5.615], [8.157, 5.403, 7.404], [1.144, 0.239, 5.862], [3.814, 4.537, 5.602], [7.403, 8.879, 10.222], [7.032, 0.88, 9.537], [5.002, 1.686, 6.137], [2.759, 5.348, 6.565], [5.724, 2.92, 5.391], [5.776, 1.85, 12.352], [4.924, 9.892, 10.031], [4.289, 8.389, 12.603], [8.662, 6.873, 11.673], [5.03, 6.976, 12.107], [7.448, 3.324, 8.913], [8.496, 5.322, 11.272], [1.737, 1.59, 7.984], [3.698, 7.957, 14.043], [8.158, 5.497, 5.777], [0.932, 2.723, 5.664], [3.029, 6.828, 5.983], [9.015, 5.163, 9.759], [2.215, 7.724, 14.663], [9.995, 9.21, 8.667], [9.979, 8.532, 10.14], [10.193, 2.751, 11.788], [6.322, 9.556, 6.181], [4.019, 7.942, 6.599], [8.679, 4.283, 8.455], [5.306, 5.662, 9.92], [0.996, 7.85, 13.582], [1.177, 5.092, 6.464], [6.14, 9.698, 7.799], [0.122, 8.522, 5.619], [3.031, 8.97, 11.776], [4.744, 5.787, 8.461], [5.435, 4.437, 5.846], [9.903, 0.354, 8.717], [5.41, 5.54, 11.512], [5.652, 0.36, 5.521], [0.051, 3.935, 6.242], [4.554, 4.25, 12.058], [9.838, 3.474, 7.636], [5.188, 2.812, 9.986], [8.956, 8.503, 7.655], [1.401, 0.228, 10.366], [5.566, 0.524, 13.428], [6.302, 2.204, 8.986], [4.578, 7.365, 8.036], [5.369, 8.294, 5.767], [9.338, 4.465, 5.288], [8.67, 8.422, 11.12], [8.583, 6.984, 5.377], [2.973, 9.179, 6.508], [0.11, 2.495, 10.204], [1.333, 9.26, 6.465], [5.412, 1.902, 7.682], [3.314, 1.863, 11.585], [9.041, 8.372, 6.033], [2.281, 6.241, 15.358], [1.845, 1.586, 6.364], [9.122, 9.16, 12.477], [5.596, 4.886, 7.408], [4.682, 2.701, 11.49], [6.349, 9.896, 9.409], [3.397, 1.702, 5.954], [9.347, 4.21, 12.078], [3.217, 5.222, 8.148], [0.969, 8.95, 8.022], [6.674, 5.241, 5.147], [6.994, 7.802, 22.201], [1.763, 9.588, 18.516], [10.95, 6.064, 22.574], [4.341, 7.775, 16.997], [8.654, 9.367, 17.155], [2.139, 4.3, 17.083], [2.892, 9.56, 22.621], [5.697, 9.551, 22.57], [3.211, 4.304, 20.797], [0.491, 4.315, 20.611], [4.546, 9.522, 19.003], [6.855, 2.259, 17.895], [2.893, 6.054, 22.615], [8.467, 0.805, 20.81], [6.993, 0.803, 22.197], [8.139, 9.556, 22.627], [0.789, 4.321, 18.559], [0.498, 0.806, 20.614], [7.554, 4.634, 17.503], [10.943, 2.567, 22.565], [3.217, 0.805, 20.806], [4.636, 4.237, 16.811], [5.748, 7.796, 20.612], [8.469, 7.809, 20.816], [2.368, 1.689, 13.442], [9.215, 6.137, 15.012], [9.394, 0.796, 17.208], [5.74, 4.301, 20.605], [2.887, 2.559, 22.616], [8.854, 2.828, 15.182], [5.563, 0.805, 18.452], [6.822, 9.818, 17.887], [2.96, 2.418, 16.911], [0.499, 7.821, 20.621], [1.069, 0.246, 13.548], [8.463, 4.311, 20.804], [4.331, 6.054, 21.088], [8.134, 2.556, 22.616], [9.581, 6.059, 21.1], [1.743, 4.308, 22.194], [3.417, 5.89, 17.039], [5.746, 0.798, 20.61], [2.033, 6.32, 18.485], [5.696, 6.047, 22.566], [5.732, 7.948, 18.376], [5.48, 9.508, 12.791], [0.76, 7.879, 18.6], [8.902, 6.084, 16.941], [5.692, 2.554, 22.563], [9.711, 9.481, 18.972], [1.989, 8.825, 15.829], [1.749, 7.809, 22.204], [1.744, 0.808, 22.199], [4.917, 5.999, 18.82], [4.332, 9.555, 21.093], [8.139, 6.052, 22.625], [9.577, 2.56, 21.091], [7.466, 7.488, 17.391], [10.949, 9.567, 22.585], [4.327, 2.555, 21.086], [4.532, 2.587, 18.977], [2.437, 2.866, 14.999], [1.816, 2.445, 18.671], [8.667, 2.769, 17.09], [9.814, 2.679, 18.94], [6.989, 4.304, 22.193], [0.572, 0.821, 18.459], [9.585, 9.56, 21.105], [3.218, 7.807, 20.809], [5.826, 4.103, 18.387], [1.516, 0.972, 16.64], [9.907, 6.042, 18.948], [9.279, 9.519, 15.19], [4.242, 0.806, 16.997], [6.95, 0.721, 14.2], [9.14, 1.694, 12.369], [3.286, 10.5, 10.564], [4.119, 0.828, 14.058], [0.591, 4.397, 14.827], [3.254, 9.556, 17.155], [1.069, 9.33, 12.099], [6.957, 5.003, 11.768], [7.576, 2.967, 13.44], [10.098, 4.339, 16.939], [0.694, 10.193, 15.374], [9.578, 7.817, 14.074], [10.067, 7.827, 17.014], [8.764, 0.22, 13.636]]}, "run_times": ["melt and quench of 2 cells with the learned potential PET-MAD, 64 runs (160 atoms): 2,763 to 6,867 s each on 4 vCPUs (AMD EPYC).", "r²SCAN relaxation, 128 runs (160 atoms): 96 to 1,149 s each on 16 vCPUs (AMD EPYC, Intel Xeon).", "HSE06 single point, 4 runs (160 atoms): 396 to 776 s each on 16 vCPUs (AMD EPYC, Intel Xeon)."]}